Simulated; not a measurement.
{"material": "amorphous Si₉₄Zr₆ oxynitride with 93% N", "nominal_atomic_percent": {"N": 53.68, "O": 4.04, "Si": 39.74, "Zr": 2.54}, "how_its_cells_were_made": "The learned potential PET-MAD-S 1.6 cooled 6 melts of about 98 atoms (starting temperature 3700 to 4200 K) at 82 to 92 K/ps, with its pressure corrected to DFT's, to 45% of their starting temperature, and then to 300 K in a few ps. VASP, in r²SCAN+rVV10 without spin, then relaxed each glass's atoms and volume at 0 K. Springs kept the hot anions from pairing. So fast a quench leaves more disorder than a real glass has, and the composition may really crystallise or unmix.", "cell": "Number 4 of 6. One cell's values scatter about the glass's.", "atoms_in_the_cell": {"N": 56, "O": 4, "Si": 41, "Zr": 3}, "structure": {"method": "A learned potential's quench, last relaxed in r²SCAN+rVV10 by our DFT code.", "cubic_cell_side_angstrom": 10.571, "positions_angstrom": {"N": [[9.59, 1.65, 4.85], [7.99, 8.4, 2.15], [6.64, 5.93, 2.8], [1.19, 3.56, 5.72], [0.0, 9.52, 3.42], [4.38, 0.0, 5.35], [4.56, 2.69, 6.24], [2.18, 0.13, 7.49], [4.06, 8.86, 0.73], [6.99, 5.11, 8.5], [4.31, 5.19, 7.63], [5.75, 4.78, 5.12], [5.06, 7.56, 5.1], [9.46, 4.04, 8.94], [5.05, 3.01, 8.99], [7.37, 2.85, 7.0], [2.1, 9.51, 10.13], [6.55, 1.63, 4.59], [8.79, 4.89, 6.31], [1.71, 0.47, 4.7], [3.04, 4.27, 10.53], [8.62, 10.23, 8.16], [9.62, 6.74, 2.71], [8.32, 1.82, 10.24], [9.81, 8.89, 0.48], [6.06, 1.47, 1.54], [7.72, 4.61, 0.56], [10.46, 3.64, 0.65], [3.8, 6.48, 1.93], [2.47, 8.64, 6.13], [3.94, 1.94, 3.37], [3.12, 8.39, 3.65], [0.27, 0.6, 9.7], [1.42, 5.6, 7.76], [5.34, 5.76, 10.23], [2.03, 2.64, 8.82], [5.08, 3.92, 1.7], [6.25, 0.67, 7.72], [1.07, 2.42, 3.07], [6.46, 8.54, 7.49], [3.61, 1.52, 0.45], [5.55, 9.16, 3.01], [7.16, 9.56, 4.93], [1.32, 5.23, 2.47], [1.23, 7.95, 2.02], [2.98, 5.86, 5.71], [9.91, 4.15, 3.62], [2.34, 10.56, 2.19], [3.19, 7.76, 8.47], [0.45, 8.72, 8.37], [7.69, 6.93, 4.82], [8.94, 7.79, 6.76], [7.55, 3.29, 2.9], [7.08, 9.86, 10.3], [8.01, 0.38, 2.35], [0.26, 6.3, 5.17]], "O": [[7.8, 7.22, 10.22], [9.99, 10.05, 6.04], [10.16, 1.7, 7.7], [2.06, 6.69, 0.01]], "Si": [[10.11, 8.34, 2.15], [4.39, 4.46, 6.08], [7.38, 8.23, 6.16], [2.32, 1.31, 3.27], [1.29, 5.15, 6.09], [8.0, 6.91, 3.01], [7.08, 1.71, 2.94], [8.94, 3.52, 10.49], [0.43, 3.73, 2.21], [4.59, 2.26, 1.74], [4.29, 8.17, 2.28], [2.08, 8.95, 7.81], [5.35, 9.29, 4.73], [7.08, 5.79, 10.06], [4.84, 1.64, 4.86], [7.23, 9.61, 3.07], [3.1, 10.42, 0.68], [3.3, 7.51, 5.11], [6.86, 9.85, 8.46], [2.06, 6.53, 1.69], [9.35, 1.05, 9.04], [6.73, 4.38, 1.96], [3.0, 8.03, 10.15], [1.16, 1.3, 8.31], [9.74, 9.11, 7.38], [8.11, 8.62, 0.38], [5.36, 4.72, 8.85], [2.74, 10.35, 5.89], [6.05, 6.27, 4.46], [5.74, 2.24, 7.58], [2.99, 6.24, 7.63], [0.07, 5.7, 3.57], [0.21, 2.93, 4.55], [9.24, 6.42, 5.85], [8.25, 4.21, 7.76], [4.25, 5.15, 0.85], [7.33, 0.75, 0.65], [10.53, 0.17, 4.63], [3.45, 2.77, 9.78], [0.42, 9.51, 9.95], [1.71, 9.21, 3.04]], "Zr": [[1.06, 4.39, 9.49], [7.69, 3.71, 4.93], [8.03, 0.85, 6.24]]}}, "density": {"method": "The volume that VASP's r²SCAN+rVV10 gave after the learned potential's quench.", "known_error": "It was 4% from the measured density (root mean square) in 45 oxide glasses and dense films.", "g_per_cm3": 3.2}, "thermal_conductivity": {"method": "Calculated by the harmonic theory of Allen and Feldman, in r²SCAN+rVV10 without spin, by our plane-wave PAW DFT code. That relaxed the cell's atoms again at its volume, to 0.003 eV/Å, and found its force constants by perturbation theory, at 500 eV and Γ. They were interpolated to 4×4×4 wavevectors, with the long-ranged forces of the Born charges. A mode's diffusivity sums its couplings to the others by the heat flux, and we gave that sum's delta function a Gaussian's standard deviation of 1.7 meV, which is four spacings of the lower half of the modes. The modes have Bose–Einstein statistics, and the structure is frozen at every temperature. Anharmonicity, the long free paths of sound waves, any electrons' heat and a film's interfaces are left out.", "known_error": "It usually reads low, and it failed its check on films. For about 55 bulk oxide glasses at room temperature, it gave a median 0.8 of the measured value, and 0.65 to 1.1 for eight in ten. About a quarter of those were measured as diffusivities, which we multiplied by our own heat capacities. For 19 oxide and nitride films the median was 0.8 too, but that range was 0.5 to 1.6, and it predicted the changes between one laboratory's films no better than assuming none. In–Zn and In–Ga–Zn oxides read 0.45 to 0.75, and no oxide of Hf or Zr could be checked. Other temperatures are nearly unchecked, and the cold values can be much lower still, as Si₃N₄'s was at 100 K.", "cautions": ["Some of these results are doubtful; see the notes after them."], "at_300_k_w_per_m_k": 1.2, "along_x_y_and_z_at_300_k_w_per_m_k": [1.14, 1.25, 1.22], "by_temperature_w_per_m_k": {"100 K": 0.434, "150 K": 0.703, "200 K": 0.916, "250 K": 1.08, "300 K": 1.2, "400 K": 1.37, "500 K": 1.47, "600 K": 1.54}, "notes_on_the_results": {"cautions": ["In this cell, halving or doubling the Gaussian changes the value at 100 K by 12%."]}}, "dielectric_response": {"method": "Perturbation theory in r²SCAN+rVV10 by our DFT code, on a shifted 2×2×2 mesh, with the ions' part from the harmonic modes at Γ. One soft mode can dominate that part in a cell.", "known_error": "These weren't themselves checked against measurements. In 356 oxide cells both constants were a median 2% above those of a method in VASP, whose static constant erred by about 25% against measured oxides. That one was 1.6 to 1.8 times too high for five of nine films with much La or Zr, and only 0.4 to 0.6 of the four highest measured constants, those of Nb₂O₅, SrTa₂O₆, LaLuO₃ and a bismuth borate.", "electronic_dielectric_constant": 4.28, "static_dielectric_constant": 9.67, "mean_born_charges_e": {"N": -2.5, "O": -2.08, "Si": 3.28, "Zr": 4.55}}, "run_times": ["r²SCAN+rVV10 relaxation, perturbation theory with a field and Allen–Feldman sums in our DFT code (104 atoms): 372 s on 16 vCPUs (AMD EPYC)."]}